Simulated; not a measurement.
{"formula": "ZnS", "space_group": "P3m1", "property": "orbital make-up of the electronic states", "method": {"name": "r²SCAN, with Löwdin's projections of the states", "program": "our DFT code", "known_error": "In our tests on 61 crystals, our DFT code and VASP agreed within 0.05 eV on a centre and 1 point on a share nine times in ten, but another choice of orbitals often changes a share by 10 to 60% of itself, and typically moves a centre by 0.1 eV, or by 0.3 for an early metal's d and 0.7 for a metal's p."}, "notes": ["Our DFT code projects the states on free atoms' orbitals, made orthogonal by Löwdin's method, and our own script averages over energy, so counts and shares are approximate.", "A shell's centre is the mean energy of the middle 80% of its filled states, over all its element's atoms, and its marks are the means around their 10% and 90% points. Its count includes its share of the bonds, so a formally empty shell has one too.", "In our tests against measurement (in arXiv:1505.05245 and arXiv:2007.11150), r²SCAN put the d states of Zn and Cd 1.6 to 3.2 eV too high.", "Energies are from the valence-band top, and states are counted down to −17 eV. A shell may have gaps between its marks, so its centre is a mean and needn't be a level. Weight in a distant band can pull a mark far out, and the centre too.", "The shares of the highest filled and the lowest empty state are means over any states that are degenerate with them. Those within 0.3 eV can differ, since a flatter band nearby can outweigh that state.", "The remaining notes are on the crystal's structure and ground state.", "The gap in r²SCAN is typically 20 to 30% too narrow, by our tests."], "caution": "Some of these results are doubtful; see the notes after them.", "values": {"filled_shells": {"Zn 3d": {"electrons_per_atom": 10.0, "centre_eV": -6.13, "lower_mark_eV": -6.5, "upper_mark_eV": -5.2}, "S 3p": {"electrons_per_atom": 5.2, "centre_eV": -2.63, "lower_mark_eV": -5.8, "upper_mark_eV": -0.8}}, "shares_within_0.3_eV_of_the_valence_band_top_percent": {"S 3p": 88, "Zn 3d": 10, "the rest": 2}, "shares_within_0.3_eV_of_the_conduction_band_bottom_percent": {"S 3p": 5, "the rest": 95}, "shares_of_the_highest_filled_state_percent": {"S 3p": 89, "Zn 3d": 10, "the rest": 1}, "shares_of_the_lowest_empty_state_percent": {"the rest": 100}}, "structure": {"cell": {"a": 3.81, "c": 80.954}, "sites": [["Zn", "1a", 0, 0, 0], ["Zn", "1a", 0, 0, 0.077], ["Zn", "1a", 0, 0, 0.1923], ["Zn", "1a", 0, 0, 0.3077], ["Zn", "1a", 0, 0, 0.423], ["Zn", "1a", 0, 0, 0.5383], ["Zn", "1a", 0, 0, 0.6153], ["Zn", "1a", 0, 0, 0.7692], ["Zn", "1a", 0, 0, 0.8462], ["Zn", "1b", "1/3", "2/3", 0.0385], ["Zn", "1b", "1/3", "2/3", 0.1539], ["Zn", "1b", "1/3", "2/3", 0.2692], ["Zn", "1b", "1/3", "2/3", 0.3462], ["Zn", "1b", "1/3", "2/3", 0.4615], ["Zn", "1b", "1/3", "2/3", 0.5768], ["Zn", "1b", "1/3", "2/3", 0.6923], ["Zn", "1b", "1/3", "2/3", 0.8077], ["Zn", "1b", "1/3", "2/3", 0.9231], ["Zn", "1c", "2/3", "1/3", 0.1154], ["Zn", "1c", "2/3", "1/3", 0.2307], ["Zn", "1c", "2/3", "1/3", 0.3846], ["Zn", "1c", "2/3", "1/3", 0.4999], ["Zn", "1c", "2/3", "1/3", 0.6538], ["Zn", "1c", "2/3", "1/3", 0.7308], ["Zn", "1c", "2/3", "1/3", 0.8846], ["Zn", "1c", "2/3", "1/3", 0.9616], ["S", "1a", 0, 0, 0.0482], ["S", "1a", 0, 0, 0.1635], ["S", "1a", 0, 0, 0.2788], ["S", "1a", 0, 0, 0.3942], ["S", "1a", 0, 0, 0.5095], ["S", "1a", 0, 0, 0.5865], ["S", "1a", 0, 0, 0.7404], ["S", "1a", 0, 0, 0.8173], ["S", "1a", 0, 0, 0.9712], ["S", "1b", "1/3", "2/3", 0.0096], ["S", "1b", "1/3", "2/3", 0.125], ["S", "1b", "1/3", "2/3", 0.2403], ["S", "1b", "1/3", "2/3", 0.3173], ["S", "1b", "1/3", "2/3", 0.4327], ["S", "1b", "1/3", "2/3", 0.548], ["S", "1b", "1/3", "2/3", 0.6634], ["S", "1b", "1/3", "2/3", 0.7788], ["S", "1b", "1/3", "2/3", 0.8942], ["S", "1c", "2/3", "1/3", 0.0866], ["S", "1c", "2/3", "1/3", 0.2019], ["S", "1c", "2/3", "1/3", 0.3558], ["S", "1c", "2/3", "1/3", 0.4711], ["S", "1c", "2/3", "1/3", 0.625], ["S", "1c", "2/3", "1/3", 0.7019], ["S", "1c", "2/3", "1/3", 0.8558], ["S", "1c", "2/3", "1/3", 0.9328]], "relaxed_in": "r²SCAN", "starting_structure": "a calculated one from the Materials Project"}, "ground_state": {"method": "r²SCAN", "program": "our DFT code", "energy_above_hull_meV_per_atom": 0, "magnetic_order": "none"}, "notes_on_the_results": {"notes": ["The rest of the states lies in shells that aren't named, such as most elements' outer s, or in no orbital, as between the atoms. At the conduction-band bottom it is so large that the named shells are a poor description. Most metals' empty p shells aren't projected on, so their neighbours' counts and shares take in part of that weight."]}, "run_times": {"this_property": ["Our DFT code, r²SCAN single point with density of states (52 atoms, 192 k-points, 867-point k-mesh for the density of states): 18 min on 16 vCPUs (Intel Xeon)."]}}